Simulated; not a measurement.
{"formula": "Ag2SnBi", "space_group": "Pbcm", "property": "plasma frequency and Fermi velocity", "method": {"name": "r²SCAN+rVV10", "program": "The DFT code and BoltzTraP2 26.3.1", "known_error": "In our tests on 28 metals, its plasma frequencies missed the measured ones by 13% in the median and were mostly too high, most of all in the magnets Fe and FeSn, at 1.7 and 2.6 times the measured."}, "notes": ["BoltzTraP2 interpolated the bands from 4471 irreducible k-points. The sums over the Fermi surface are at 300 K, without spin–orbit coupling. The plasma frequency is Drude's, unscreened. All electrons are taken to have one mean free path λ, which isn't calculated. Correlations that make electrons heavier are left out."], "structure": {"cell": {"a": 9.049, "b": 7.601, "c": 5.567}, "sites": [["Ag", "4c", 0.1252, 0.25, 0], ["Ag", "4c", 0.6522, 0.25, 0], ["Sn", "4d", 0.1103, 0.5813, 0.25], ["Bi", "4d", 0.385, 0.0944, 0.25]], "relaxed_in": "r²SCAN+rVV10", "starting_structure": "a calculated one from the Alexandria database"}, "values": {"plasma_frequency_eV": 5.69, "rms_fermi_velocity_1e5_m_per_s": 9.08, "resistivity_times_mean_free_path_1e-16_ohm_m2": 14.7, "lowest_plasma_frequency_eV": 5.4, "highest_plasma_frequency_eV": 6.07, "resistivity_times_mean_free_path_along_best_axis_1e-16_ohm_m2": 13.3, "resistivity_times_mean_free_path_along_worst_axis_1e-16_ohm_m2": 16.1}, "ground_state": {"method": "r²SCAN+rVV10", "program": "dft", "energy_above_hull_meV_per_atom": 97, "magnetic_order": "none"}, "notes_on_the_results": {"notes": ["The plasma frequency is 6.07 eV along b, 5.57 along c and 5.40 along a, with a root mean square of 5.69. On their own k-mesh, these sums have 0.36 states per eV and atom at the Fermi level.", "The resistivity times λ is 13.3 × 10⁻¹⁶ Ω m² along b, 14.9 along c and 16.1 along a, with a harmonic mean of 14.7."]}, "run_times": {"this_property": ["r²SCAN+rVV10 single point with band energies, 18 runs (16 atoms, 120 k-points): from 18 s (bands at 45 k-points) to 1.9 min (bands at 745 k-points) on 16 vCPUs, summing to 19 min.", "BoltzTraP2, band interpolation and Boltzmann transport, 5 runs (16 atoms, 10 bands): from 6 s (45 irreducible k-points) to 20 s (1,620 irreducible k-points) on 4 vCPUs (Intel Xeon), summing to 49 s.", "BoltzTraP2, band interpolation and Boltzmann transport (16 atoms, 10 bands, 4,471 irreducible k-points): 68 s on 32 vCPUs (Intel Xeon).", "Together these used 5.7 vCPU-hours."]}}